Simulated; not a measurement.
{"formula": "GaSb", "space_group": "P6_3mc", "property": "orbital make-up of the electronic states", "method": {"name": "r²SCAN+rVV10, with Löwdin's projections of the states", "program": "our DFT code", "known_error": "In our tests on 61 crystals, our DFT code and VASP agreed within 0.05 eV on a centre and 1 point on a share nine times in ten, but another choice of orbitals often changes a share by 10 to 60% of itself, and typically moves a centre by 0.1 eV, or by 0.3 for an early metal's d and 0.7 for a metal's p."}, "notes": ["Our DFT code projects the states on free atoms' orbitals, made orthogonal by Löwdin's method, and our own script averages over energy, so counts and shares are approximate.", "A shell's centre is the mean energy of the middle 80% of its filled states, over all its element's atoms, and its marks are the means around their 10% and 90% points. Its count includes its share of the bonds, so a formally empty shell has one too.", "Energies are from the valence-band top, and states are counted down to −17 eV. A shell may have gaps between its marks, so its centre is a mean and needn't be a level. Weight in a distant band can pull a mark far out, and the centre too.", "The shares of the highest filled and the lowest empty state are means over any states that are degenerate with them. Those within 0.3 eV can differ, since a flatter band nearby can outweigh that state.", "The rest of the states lies in shells that aren't named, such as most elements' outer s, or in no orbital, as between the atoms.", "These states are calculated without spin–orbit coupling, which would split Sb 5p, and could mix or swap the make-up of the band edges.", "The remaining notes are on the crystal's structure and ground state.", "The ground state's two gaps alone don't show whether spin–orbit coupling has inverted the bands.", "With spin–orbit coupling a gap in r²SCAN+rVV10 is usually too narrow, unless the bands are inverted, so it needn't be nearer the real one than the gap without."], "caution": "The crystal's structure or ground state is in some doubt; see the notes after the results.", "structure": {"cell": {"a": 4.301, "c": 7.094}, "sites": [["Ga", "2b", "1/3", "2/3", 0], ["Sb", "2b", "1/3", "2/3", 0.3737]], "relaxed_in": "r²SCAN+rVV10", "starting_structure": "a calculated one from the Materials Project"}, "values": {"filled_shells": {"Ga 4s": {"electrons_per_atom": 1.1, "centre_eV": -7.17, "lower_mark_eV": -11.0, "upper_mark_eV": -4.0}, "Ga 4p": {"electrons_per_atom": 2.0, "centre_eV": null, "lower_mark_eV": null, "upper_mark_eV": -1.5}, "Sb 5s": {"electrons_per_atom": 1.4, "centre_eV": -9.83, "lower_mark_eV": -11.3, "upper_mark_eV": -5.5}, "Sb 5p": {"electrons_per_atom": 3.4, "centre_eV": -3.16, "lower_mark_eV": -6.8, "upper_mark_eV": -1.3}}, "shares_within_0.3_eV_of_the_valence_band_top_percent": {"Sb 5p": 78, "Ga 4p": 20, "the rest": 1}, "shares_within_0.3_eV_of_the_conduction_band_bottom_percent": {"Ga 4s": 36, "Sb 5s": 23, "Ga 4p": 21, "Sb 5p": 17, "the rest": 3}, "shares_of_the_highest_filled_state_percent": {"Sb 5p": 82, "Ga 4p": 16, "the rest": 1}, "shares_of_the_lowest_empty_state_percent": {"Ga 4s": 37, "Sb 5s": 25, "Ga 4p": 21, "Sb 5p": 13, "the rest": 3}}, "ground_state": {"method": "r²SCAN+rVV10", "program": "our DFT code", "energy_above_hull_meV_per_atom": 12, "magnetic_order": "none"}, "notes_on_the_results": {"notes": ["Part of Ga 4p lies far down, among the s bands, which pull its lower mark down to −10.2 eV, and can pull its centre too, which comes out at −4.02 eV, so neither is given as a value.", "The remaining notes are on the crystal's structure and ground state.", "The crystal lies 12 meV per atom above another structure of this formula, one from the Materials Project in space group F-43m.", "In r²SCAN+rVV10, a gap as narrow as this crystal's is often half the real one, or less."]}, "run_times": {"this_property": ["Our DFT code, r²SCAN+rVV10 single point with density of states (4 atoms, 256 k-points, 1,800-point k-mesh for the density of states): 19 s on 4 vCPUs (AMD EPYC)."]}}